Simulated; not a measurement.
{"formula": "CaCuAgGa2", "space_group": "I-4m2", "property": "relaxed structure and formation energy", "method": {"name": "r²SCAN", "program": "dft", "known_error": "On alloys and other crystals with few anions or none in our tests, it missed measured formation enthalpies by 0.05 eV per atom and volumes by 1.5% on average. Its competing phases and elements may have used any of our builds. Put on one zero, their energies agreed within 0.13 meV per atom in nine of ten, but about one magnetic run in fifty ended in another state."}, "notes": ["A learned potential took the relaxation's first steps, and DFT finished it. No distortion of lower symmetry was looked for, except any that an order of spins or orbitals brings, so the crystal may be unstable against one.", "The hull is built from a list of measured and predicted phases of these elements, in the same method. Most of those were relaxed by a learned potential and then loosely by DFT, which in a few left the potential's cell as it was.", "In our tests the cohesive energies of 22 transition metals missed by 0.4 eV per atom on average, and a compound carries its elements' errors in proportion.", "The states at the Fermi level are averaged over about 0.1 eV.", "The formation energy is relative to fcc Ca, fcc Cu, fcc Ag and α-Ga.", "Our list of phases has no other structure of this formula, so none was compared."], "values": {"formation_energy_eV_per_atom": -0.294, "energy_above_hull_meV_per_atom": 71, "cohesive_energy_eV_per_atom": 3.2, "band_gap_eV": 0.0, "states_at_fermi_level_per_eV_per_atom": 0.46, "unenhanced_sommerfeld_coefficient_mJ_per_K2_per_mol_of_atoms": 1.08, "density_g_per_cm3": 6.11, "volume_Å3_per_atom": 19.08, "magnetic_order": "none", "dimensions_of_bonding": 3, "is_polar": false, "nearest_neighbours_Å": {"Ga–Ga": 2.51, "Ag–Ga": 2.53, "Cu–Ga": 2.53, "Ca–Ga": 3.28}, "neighbours": {"Ca": "8 Ga at 3.28 Å, 4 Cu at 3.37 Å and 4 Ag at 3.37 Å", "Cu": "4 Ga at 2.53 Å, 4 Ag at 3.03 Å and 4 Ca at 3.37 Å [distorted cuboctahedron]", "Ag": "4 Ga at 2.53 Å, 4 Cu at 3.03 Å and 4 Ca at 3.37 Å [distorted cuboctahedron]", "Ga": "1 Ga at 2.51 Å, 2 Cu at 2.53 Å, 2 Ag at 2.53 Å and 4 Ca at 3.28 Å"}, "lowest_mixture_of_other_formulas": [{"formula": "CaGa2", "space_group": "P6_3/mmc", "share_of_atoms": 0.467, "formation_energy_eV_per_atom": -0.601, "structure_is_from": "the Materials Project"}, {"formula": "CaCu9Ga4", "space_group": "I4/mcm", "share_of_atoms": 0.311, "formation_energy_eV_per_atom": -0.201, "structure_is_from": "Alexandria"}, {"formula": "Ag", "share_of_atoms": 0.122}, {"formula": "Ca2Ag7", "space_group": "Cmcm", "share_of_atoms": 0.1, "formation_energy_eV_per_atom": -0.218, "structure_is_from": "the Materials Project"}], "energy_above_that_mixture_meV_per_atom": 71}, "structure": {"cell": {"a": 4.281, "c": 10.414}, "sites": [["Ca", "2a", 0, 0, 0], ["Cu", "2c", 0, 0.5, 0.25], ["Ag", "2d", 0, 0.5, 0.75], ["Ga", "4e", 0, 0, 0.3795]], "relaxed_in": "r²SCAN", "before_relaxation": {"source": "a calculated one from the Alexandria database", "space_group": "I-4m2", "cell": {"a": 4.408, "c": 10.235}, "sites": [["Ca", "2a", 0, 0, 0], ["Cu", "2c", 0, 0.5, 0.25], ["Ag", "2d", 0, 0.5, 0.75], ["Ga", "4e", 0, 0, 0.3769]]}}, "notes_on_the_results": {"notes": ["No lower state came from starting with parallel spins."]}, "run_times": {"relaxation_and_ground_state": ["The learned potential PET-MAD, first guess at the structure, which DFT may not use (5 atoms): 13 s on 4 vCPUs (AMD EPYC).", "r²SCAN single point, 5 runs (5 atoms): from 9 s (400 k-points, light settings) to 17 s (972 k-points) on 4 vCPUs (AMD EPYC), summing to 64 s.", "r²SCAN relaxation, 2 runs (5 atoms, 5 steps): 19 s (400 k-points) and 29 s (972 k-points) on 4 vCPUs (AMD EPYC).", "r²SCAN single point with band energies (5 atoms, 512 k-points, bands at 199 k-points): 25 s on 4 vCPUs (AMD EPYC).", "Together these used 10 vCPU-minutes."]}}